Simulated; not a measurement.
{"formula": "SrAlSiN3", "space_group": "P2_1", "property": "large polarons", "method": {"name": "r²SCAN, by Fröhlich's model and Feynman's solution of it, from the band masses, the Born charges and the vibrations at Γ", "program": "dft", "known_error": "In our tests on six simple semiconductors and halides, the electrons' coupling lay within 20% of the value that follows from measurements in five (listed by Devreese, arXiv:cond-mat/0004497) and was half of it in CuCl (whose measured phonon we took from memory), and holes, edges of d or f bands and compounds of Pb, Bi or Po weren't tested."}, "notes": ["Masses are in electron masses, at the polar phonons' energy from each band edge, and α is the Fröhlich coupling. The model leaves out short-range forces, which can trap a carrier whatever its α.", "Here k is in the reciprocal vectors of the cell that is given.", "The remaining notes are on the crystal's structure and ground state.", "The gap in r²SCAN is typically 20 to 30% too narrow, by our tests."], "values": {"electron_frohlich_coupling": 1.71, "electron_polaron_binding_meV": 124, "electron_polaron_mass_m_e": 1.0, "hole_frohlich_coupling": 2.12, "hole_polaron_binding_meV": 156, "hole_polaron_mass_m_e": 1.7, "mean_longitudinal_polar_phonon_meV": 71}, "structure": {"cell": {"a": 5.692, "b": 5.16, "c": 5.725, "beta": 119.35}, "sites": [["Sr", "2a", 0.1835, 0, 0.1891], ["Al", "2a", 0.4737, 0.982, 0.8266], ["Si", "2a", 0.1708, 0.4875, 0.5277], ["N", "2a", 0.1386, 0.1572, 0.6033], ["N", "2a", 0.2831, 0.5005, 0.2996], ["N", "2a", 0.3825, 0.6331, 0.8354]], "relaxed_in": "r²SCAN", "starting_structure": "a calculated one from the Materials Project"}, "ground_state": {"method": "r²SCAN", "program": "dft", "energy_above_hull_meV_per_atom": 6, "magnetic_order": "none"}, "notes_on_the_results": {"notes": ["ε∞ is 4.56 and ε₀ is 11.9, and 1/ε∞ − 1/ε₀, as a mean over directions, is 0.135. The longitudinal polar modes that screen most lie between 26 and 126 meV. One mean stands for them only roughly.", "Electrons, at a point near k = (0.31, 0, 0.32): the conductivity mass is 0.72, and α uses ⟨√m⟩² = 0.76. Summed over the polar modes, α is 1.71, and with a mean phonon of 71 meV the length √(ħ/2mω) is 8.4 Å. The polaron is bound by 124 meV, and its mass is 1.0. Another valley at a point near k = (0, 0.16, 0), 0.07 eV further from the gap, is left out.", "Holes, at Γ: the conductivity mass is 0.98, and α uses ⟨√m⟩² = 1.2. Summed over the polar modes, α is 2.12, and with a mean phonon of 71 meV the length √(ħ/2mω) is 6.7 Å. The polaron is bound by 156 meV, and its mass is 1.7. With the band's anisotropy, the coupling is taken to add to the polaron's mass as α = 2.61 would in a round band. By direction and band, the masses run from about 0.46 to 3.2 or more, so one mass stands for them only roughly."]}, "run_times": {"this_property": ["r²SCAN DFPT Γ-point phonons, permittivity and Born charges with their ground state (12 atoms, 64 k-points, further k-points of its own for the field's response): 1.8 min on 4 vCPUs (Intel Xeon Platinum 8175M).", "r²SCAN single point with band energies (12 atoms, 64 k-points, bands at 197 k-points): 8 s on 16 vCPUs (AMD EPYC).", "r²SCAN single point with band energies, 5 runs (12 atoms, 64 k-points): from 8 s to 20 s (both of those: bands at 26 k-points) on 4 vCPUs, summing to 68 s.", "Together these used 14 vCPU-minutes."]}}